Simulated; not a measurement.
{"formula": "La2Ni9Al16", "space_group": "Immm", "property": "electric field gradients and quadrupole couplings", "method": {"name": "r²SCAN", "program": "our DFT code", "known_error": "In our tests on 74 crystals, 83 quadrupole couplings of various elements lay typically 10% from the measured ones, and within 25% four times in five, though small ones can be far off."}, "notes": ["The gradients are for atoms at rest. Vzz is the tensor's principal value of largest size. A coupling is the size of eQVzz/h, for the isotope's tabulated quadrupole moment Q (Stone, IAEA, INDC(NDS)-0833, 2021). A site's number counts its element's sites in the structure's order."], "caution": "Some of these results are doubtful; see the notes after them.", "values": {"sites": {"La": {"Vzz_1e21_V_per_m2": -8.94, "asymmetry": 0.01, "isotope": "139La", "quadrupole_coupling_size_MHz": 44.6, "highest_NQR_line_MHz": 9.55}, "Ni1": {"Vzz_1e21_V_per_m2": 2.3, "asymmetry": 0.7, "isotope": "61Ni", "quadrupole_coupling_size_MHz": 9.01, "highest_NQR_line_MHz": 4.86}, "Ni2": {"Vzz_1e21_V_per_m2": 2.75, "asymmetry": 0.84, "isotope": "61Ni", "quadrupole_coupling_size_MHz": 10.8, "highest_NQR_line_MHz": 5.98}, "Ni3": {"Vzz_1e21_V_per_m2": null}, "Ni4": {"Vzz_1e21_V_per_m2": 1.96, "asymmetry": 0.01, "isotope": "61Ni", "quadrupole_coupling_size_MHz": 7.66, "highest_NQR_line_MHz": 3.83}, "Al1": {"Vzz_1e21_V_per_m2": -1.62, "asymmetry": 0.65, "Vzz_axis": "along c", "isotope": "27Al", "quadrupole_coupling_size_MHz": 5.76, "highest_NQR_line_MHz": 1.61}, "Al2": {"Vzz_1e21_V_per_m2": 0.58, "asymmetry": 0.14, "Vzz_axis": "along b", "isotope": "27Al", "quadrupole_coupling_size_MHz": 2.07, "highest_NQR_line_MHz": 0.617}, "Al3": {"Vzz_1e21_V_per_m2": 1.52, "asymmetry": 0.63, "Vzz_axis": "at 59° to its shortest bond (to Ni)", "isotope": "27Al", "quadrupole_coupling_size_MHz": 5.37, "highest_NQR_line_MHz": 1.51}, "Al4": {"Vzz_1e21_V_per_m2": 2.36, "asymmetry": 0.13, "Vzz_axis": "at 50° to its shortest bond (to Ni)", "isotope": "27Al", "quadrupole_coupling_size_MHz": 8.38, "highest_NQR_line_MHz": 2.51}, "Al5": {"Vzz_1e21_V_per_m2": -0.91, "asymmetry": 0.5, "Vzz_axis": "towards a neighbouring Al", "isotope": "27Al", "quadrupole_coupling_size_MHz": 3.23, "highest_NQR_line_MHz": 0.928}}}, "structure": {"cell": {"a": 4.037, "b": 11.256, "c": 17.674}, "sites": [["La", "4i", 0, 0, 0.2284], ["Ni", "2a", 0, 0, 0], ["Ni", "4h", 0, 0.2734, 0.5], ["Ni", "4j", 0.5, 0, 0.3795], ["Ni", "8l", 0, 0.3121, 0.3428], ["Al", "4g", 0, 0.3829, 0], ["Al", "4j", 0.5, 0, 0.0812], ["Al", "8l", 0, 0.1213, 0.3968], ["Al", "8l", 0, 0.1719, 0.0795], ["Al", "8l", 0, 0.303, 0.2045]], "relaxed_in": "r²SCAN", "starting_structure": "a guess, made by putting other elements into a known structure and scaling its cell"}, "ground_state": {"method": "r²SCAN", "program": "our DFT code", "energy_above_hull_meV_per_atom": 33, "magnetic_order": "none"}, "notes_on_the_results": {"notes": ["In 10²¹ V/m², Vzz comes out as +0.19 (asymmetry 0.36) at Ni3. That isn't given as a value, since it changes much with the k-points.", "By Löwdin's projections, Al1's p orbital along the axis of Vzz holds 0.81 electrons, and the two across it 0.73 each on average; Al3's p orbital along the axis of Vzz holds 0.71 electrons, and the two across it 0.79 each on average; Al4's p orbital along the axis of Vzz holds 0.67 electrons, and the two across it 0.83 each on average. These counts move charge from anions to cations, so they compare only between sites with like neighbours, and to about 0.03 electron. In our tests an imbalance of under 0.2 electron followed the gradient poorly.", "The gradient at Ni1, Ni2 and Ni4 is less sure than the known error says. In our repeats of gradients over 0.3 × 10²¹ V/m² that passed our other checks, our DFT code's and VASP's sizes differed by over a quarter at 17 of 48 sites of Ni and 12 of 44 of Ir, against 4% of all others.", "At La, Ni1, Ni2 and Ni4, a coarser mesh of k-points may change the gradient by up to a quarter, or by 0.04 × 10²¹ V/m² where it is small.", "Where the asymmetry is near 1, Vzz's sign and axis say little."]}, "run_times": {"this_property": ["Our DFT code, r²SCAN single point with electric field gradients, 2 runs (27 atoms): 20 s (144 k-points) and 51 s (320 k-points) on 16 vCPUs (Intel Xeon).", "Our DFT code, r²SCAN single point (27 atoms, 216 k-points): 48 s on 16 vCPUs (Intel Xeon).", "Together these used 32 vCPU-minutes."]}}